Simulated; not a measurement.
{"formula": "AgIO3", "space_group": "Pbca", "property": "relaxed structure and ground state", "method": {"name": "r²SCAN", "program": "dft", "spin_orbit_shift_from": {"band gap": "r²SCAN+SOC", "formation energy": "r²SCAN+SOC"}, "in_general": "The crystal is relaxed with density functional theory in a plane-wave PAW code, using r²SCAN, a meta-GGA functional, with spin. DFT starts from a learned potential's guess (PET-MAD or PET-OMat) where that lies near the starting structure, and from the starting structure too where the guess goes far. A few collinear magnetic orders are tried wherever a moment survives, and the relaxation keeps the starting symmetry unless such an order lowers it. All this is at 0 K, for perfectly ordered crystals, without zero-point energy, spin–orbit coupling, a Hubbard U or long-range dispersion forces."}, "values": {"volume_Å3_per_atom": 15.67, "density_g_per_cm3": 5.99, "formation_energy_eV_per_atom": -0.319, "cohesive_energy_eV_per_atom": 2.85, "band_gap_eV": 2.74, "least_direct_gap_eV": 2.76, "formation_energy_with_spin_orbit_eV_per_atom": -0.306, "band_gap_with_spin_orbit_eV": 2.69, "magnetic_order": "none"}, "structure": {"cell": {"a": 5.503, "b": 7.519, "c": 15.145}, "sites": [["Ag", "8c", 0.2373, 0.1509, 0.2109], ["I", "8c", 0.2167, 0.599, 0.9172], ["O", "8c", 0.0148, 0.5746, 0.0895], ["O", "8c", 0.0147, 0.709, 0.4126], ["O", "8c", 0.1793, 0.099, 0.8026]], "relaxed_in": "r²SCAN", "starting_structure": "a calculated one from the Materials Project", "before_relaxation": {"space_group": "Pca2_1", "cell": {"a": 15.531, "b": 7.364, "c": 5.798}, "sites": [["Ag", "4a", 0.2039, 0.096, 0], ["Ag", "4a", 0.2084, 0.6339, 0.0308], ["I", "4a", 0.0837, 0.8596, 0.5249], ["I", "4a", 0.0894, 0.3648, 0.4359], ["O", "4a", 0.0824, 0.1827, 0.216], ["O", "4a", 0.0825, 0.5629, 0.2411], ["O", "4a", 0.0895, 0.0592, 0.7165], ["O", "4a", 0.0985, 0.6749, 0.7354], ["O", "4a", 0.1958, 0.867, 0.4099], ["O", "4a", 0.2065, 0.3626, 0.4809]]}}, "notes_on_the_results": {"notes": ["Relaxed AgIO₃: space group Pbca, 40 atoms in the primitive cell, 15.67 Å³ per atom, 5.99 g/cm³", "The crystal began in space group Pca2_1 with 40 atoms in the primitive cell, and ended within 0.03 Å of this higher symmetry.", "Neighbours: Ag has 5 O (4 at 2.36 to 2.38 and 1 at 2.97 Å) and 2 Ag at 3.00 Å [1 more O at 3.08 Å]. I has 3 O (1 at 1.82 and 2 at 1.83 Å) [IO₃ trigonal pyramid]. O1 has 1 I at 1.83 Å and 1 Ag at 2.36 Å (I–O–Ag 128°). O2 has 1 I at 1.82 Å and 1 Ag at 2.37 Å (I–O–Ag 122°). O3 has 1 I at 1.83 Å and 3 Ag (1 at 2.36, 1 at 2.38 and 1 at 2.97 Å).", "The strongest bonds, judged by their lengths, form layers, and the shortest contact between those is I–O at 2.84 Å.", "DFT ends in this structure both from the starting structure and from a learned potential's guess.", "Formation energy: −0.319 eV per atom, from fcc Ag (space group Fm-3m), solid I₂ (space group Cmce) and O₂ molecules.", "Magnetism: no moments survive from a start with parallel spins.", "Band gap (r²SCAN): 2.74 eV, indirect, from a point near k = (0, 0.25, 0) to Γ. At their nearest, the two edges' k-points lie 0.21 Å⁻¹ apart. The least direct gap is 2.76 eV, at Γ. Here k is in the reciprocal axes of the conventional cell.", "Band gap in r²SCAN, with spin–orbit coupling: 2.69 eV, against 2.74 eV without it. With it the least direct gap is 2.71 eV.", "In r²SCAN the coupling raises the formation energy by 0.013 eV per atom, to −0.306."]}, "run_times": {"this_calculation": ["The learned potential PET-MAD, first guess at the structure, which DFT may not use (40 atoms): 17 s on 4 vCPUs (AMD EPYC).", "r²SCAN single point, 2 runs (40 atoms, 18 k-points, spin-polarised): 19 to 22 s each on 16 vCPUs (AMD EPYC).", "r²SCAN single point (40 atoms, 12 k-points): 49 s on 4 vCPUs (Intel Xeon).", "r²SCAN relaxation, 5 runs (40 atoms): from 16 s (12 k-points, 5 steps) to 38 s (18 k-points, 10 steps) on 16 vCPUs (AMD EPYC), summing to 1.9 min.", "r²SCAN single point with band energies, 2 runs (40 atoms, 18 k-points): 18 s (bands at 11 k-points) and 27 s (bands at 36 k-points) on 16 vCPUs (AMD EPYC).", "r²SCAN+SOC single point with band energies (40 atoms, 12 k-points, bands at 11 k-points): 51 s on 16 vCPUs (AMD EPYC).", "Together these used 72 vCPU-minutes."]}}